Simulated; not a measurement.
{"material": "MgO: its faces' surface energies, its particles' shapes", "method": "Worked out from our plane-wave PAW calculations of free films in VASP 6.6.1, whose r²SCAN+rVV10 structures were searched with the learned potential PET-MAD. The other functionals are single points on those. One-shot HSE06 is HSE06's energy and levels on r²SCAN+rVV10's orbitals, without self-consistency. A face's surface energy is the mean of its film's two sides, from the thickest film over 1.15 nm that kept its phase, and the lowest of its endings and cells, of which a larger bare one has to gain 0.025 J/m². A polar face counts only with ions that cancel most of its bound charge. A film's energy is its crystal's plus twice its lowest face's, and a particle's is its crystal's plus that of its Wulff shape over the listed faces alone. Phases are compared at equal numbers of cations, and a size is the thickness, or the diameter of a sphere, at the rock salt (Fm-3m) phase's density. This leaves out edges, surface stress, vibrations, strain, substrates and grain boundaries, and is only rough under about 2 nm. Water's chemical potential is counted from a free molecule's energy at 0 K, and is more negative when it's hotter or drier. 23 of the 23 planned films had ended, and a face isn't listed if all its films left their phase or lost their gap, or if it's polar and none has such ions. A film that is held by symmetry leaves its phase when let go. A method that lacks any face gives no crossing.", "known_errors": ["r²SCAN+rVV10's bare surface energies, as means over Wulff shapes, against 17 measured on oxides, nearly all by calorimetry on powders: 28% off on average (our mark is 25%), and 7 are too large in size; the changes between them are 79% off (mark 50%), and 37 of 49 go the right way. This missed our marks. The measurements disagree too: monoclinic ZrO2 has 3.45 J/m² by its heat of solution (Radha et al., 2009), and 1.93 by that of adsorbing water (Drazin and Castro, 2015).", "r²SCAN+rVV10's shifts of the outer atoms, against 18 from diffraction on TiO2, Al2O3, MgO and ZnO: 64% off on average (our mark is 40%), and 12 are too large in size; 16 of 18 have the right sign. This missed our marks.", "r²SCAN+rVV10's adsorption energies of water, with no vibrations, against 10 heats measured on oxides' powders: 39% off on average (our mark is 25%), and 10 are too large in size; the changes between them are 59% off (mark 50%), and 26 of 33 go the right way. This missed our marks.", "r²SCAN+rVV10's adsorption energies of water and ammonia, with no vibrations, against 6 from thermal desorption off single faces of TiO2 and MgO: 24% off on average (our mark is 25%), and 5 are too large in size; the changes between them are 40% off (mark 50%), and 6 of 6 go the right way. This met our marks.", "r²SCAN+rVV10's surface energies with water, against 7 measured on powders: 62% off on average (our mark is 25%), and 0 are too large in size; the changes between them are 92% off (mark 50%), and 13 of 17 go the right way. This missed our marks.", "r²SCAN+rVV10's crossing sizes for bare spheres, from each phase's mean surface energy and with no allowance for its own shape or density, against the 3 under which HfO2 and ZrO2 are found tetragonal and TiO2 as anatase: HfO2 0.5 nm against 3.7 nm; ZrO2 has the same phase lower at every size, against 24 nm; TiO2 has the same phase lower at every size, against 13 nm (our mark is twofold). This missed our marks.", "A search with twice the effort, from another seed, found a lower form, by over 0.02 J/m², in 0 of 40 bare films that keep their phase. The largest gain was 0.00 J/m², or 0% of their mean surface energy.", "The records give the forms so found, but a film with no such start may have missed as much.", "In PBEsol, Quantum ESPRESSO's energies for each area differ from VASP's by 1.1% on average, in 82 of our bare films.", "On average over the 12 of our bare MgO films that had both, one-shot HSE06 differs from self-consistent HSE06 by 0.3% in the energy for each area, +0.18 eV (+3.1%) in the ionisation energy and +0.05 eV (+1.3%) in the gap.", "A search with twice the effort, from another seed, found a lower form, by over 0.02 J/m², in 3 of 34 films with an ending or moved ions that keep their phase. The largest gain was 0.09 J/m², or 8% of their mean surface energy.", "The records give the forms so found, but a film with no such start may have missed as much."], "crystals": {"rock salt (Fm-3m)": {"energy_over_rock salt (Fm-3m)_meV_per_cation": {"r²SCAN+rVV10": 0.0, "r²SCAN": 0.0, "PBEsol": 0.0, "LDA": 0.0, "one-shot HSE06": 0.0}, "r²SCAN+rVV10_volume_per_cation_A3": 18.35}}, "bare": {"r²SCAN+rVV10_faces": {"rock salt (Fm-3m)": {"(100)": {"J_per_m2": 1.28, "layers": 12, "percent_of_the_particle's_area": 100}, "(110)": {"J_per_m2": 2.7, "layers": 16, "percent_of_the_particle's_area": 0}, "(210)": {"J_per_m2": 2.06, "layers": 26, "percent_of_the_particle's_area": 0}}}}, "with water at a chemical potential of −1.5 eV": {"r²SCAN+rVV10_faces": {"rock salt (Fm-3m)": {"(100)": {"J_per_m2": 1.28, "layers": 12, "H2O_per_nm2": 0.0, "percent_of_the_particle's_area": 61}, "(110)": {"J_per_m2": 1.74, "layers": 10, "H2O_per_nm2": 10.1, "percent_of_the_particle's_area": 0, "cell": "2×2"}, "(210)": {"J_per_m2": 1.56, "layers": 16, "H2O_per_nm2": 5.1, "percent_of_the_particle's_area": 39, "cell": "2×1"}}}}, "with water at a chemical potential of −1.0 eV": {"r²SCAN+rVV10_faces": {"rock salt (Fm-3m)": {"(100)": {"J_per_m2": 1.27, "layers": 8, "H2O_per_nm2": 14.3, "percent_of_the_particle's_area": 0, "cell": "2×2"}, "(110)": {"J_per_m2": 0.94, "layers": 10, "H2O_per_nm2": 10.1, "percent_of_the_particle's_area": 74, "cell": "2×2"}, "(210)": {"J_per_m2": 1.02, "layers": 16, "H2O_per_nm2": 10.2, "percent_of_the_particle's_area": 26, "cell": "2×1"}}}}}